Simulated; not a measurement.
{"formula": "Sr2MgH6", "space_group": "P-3m1", "property": "point defect", "of": {"defect": "Na on Sr's site"}, "method": {"name": "r²SCAN supercell at one k-point, searched from several starting structures in PBEsol, corrected for its size, and set against HSE06's band edges", "program": "VASP 6.6.1, with our DFT code for the band edges and the permittivity, and pydefect 0.10.1 for the correction", "known_error": "Twenty-four acceptors' levels were 0.26 eV from measured ones on average, and mostly too deep; formation energies were 0.5 eV off for Schottky and Frenkel pairs, nearly all in halides, and a like calculation of neutral oxygen vacancies was 0.8 eV off."}, "notes": ["Charges from +1 to −1 were calculated, in a supercell of 54 atoms whose images lie 9.5 Å apart. There, at one mean-value k-point, away from Γ, VASP relaxed ten defect structures with PBEsol, and then, with r²SCAN, the best at each charge that the defect held. A relaxation stops, often at its first step in the second functional, once it is predicted to gain under 4 meV more in the first or 8 meV in the second, and that gain is counted. One that runs out of steps may have up to 50 meV left. The size correction (after Kumagai and Oba) uses a static permittivity of 11.9 to 17.2 by axis.", "This Na has no valence electron left to give once the defect's charge is −1, so at +1 the further holes are on the host's atoms. Only the nearest neighbours are listed, so longer bonds may be left out. HSE06 often makes so wide a gap too narrow, by a few tenths of an eV or, in the widest, by over 2 eV, so levels may lie further from one edge or both than is given, and one just inside the true gap may be missed. The edges' error also passes into the formation energies of charged states, and of those with a shallow or localised carrier.", "The remaining notes are on the crystal's structure and ground state.", "The gap in r²SCAN is typically 20 to 30% too narrow, by our tests."], "caution": "Some of these results are doubtful; see the notes after them.", "structure": {"cell": {"a": 5.471, "c": 4.187}, "sites": [["Sr", "2d", "1/3", "2/3", 0.2636], ["Mg", "1a", 0, 0, 0], ["H", "6i", 0.1767, 0.8233, 0.7652]], "relaxed_in": "r²SCAN", "starting_structure": "a calculated one from the Materials Project"}, "values": {"host_band_gap_eV": 3.72, "stable_charges": [1, -1], "transition_levels": [{"charges": "+1/-1", "above_valence_band_eV": 1.28, "below_conduction_band_eV": 2.45}], "formation_energy_with_fermi_level_at_valence_band_top_eV": {"+1": 0.34, "-1": 2.9}, "formation_energy_with_fermi_level_in_mid_gap_eV": 1.03, "growth_for_these_energies": {"chemical_potentials_from_elements_at_0_K_eV": {"Na": -0.11, "Sr": -1.05}, "in_equilibrium_with": ["elemental Mg", "solid SrH₂ from the Materials Project", "solid SrMgH₄ from the Materials Project", "solid NaH from the Materials Project"]}}, "ground_state": {"method": "r²SCAN", "program": "our DFT code", "energy_above_hull_meV_per_atom": 5, "magnetic_order": "none"}, "notes_on_the_results": {"notes": ["Aligned by the mean electrostatic potential, HSE06's valence-band top lies 0.38 eV below r²SCAN's, and its conduction-band bottom 0.06 eV above r²SCAN's, whose gap is 3.28 eV with the supercell's settings. Unless it is said below, a deep level stays put while those edges move, so its depth changes by that edge's shift.", "The level (+1/−1) takes more than one electron at once (negative U), and there the charge 0 lies 0.78 eV higher with its hole self-trapped (and its self-interaction taken out).", "At a charge of −1, it has 12 H at 2.56 to 3.02 Å, where Sr had 12 H at 2.56 to 2.74 Å. At a charge of +1, it has 9 H at 2.26 to 2.90 Å, where Sr had 12 H at 2.56 to 2.74 Å (of which 3 H are now 2.83 to 2.99 Å away), and lies 0.3 Å off the site, and 3 H atoms have moved 0.8 to 1.0 Å off their sites, and two H have formed a bond of 0.80 Å.", "By these energies the crystal can't form from H₂ at 1000 K and 1 bar (−0.71 eV for H), so, of the growths that its competing phases allow, the one that needs the least of that gas is taken, whether or not it is the best. These energies put the crystal 5 meV per atom above its competing phases of other formulas, which is within the functional's error, so it is taken as level with them, which narrows the chemical potentials' range or fixes them.", "At a charge of 0 the hole is trapped on the sites of two H that were 2.65 Å apart and have closed to 0.98 Å, and its level is taken to move with the valence-band top. The orbital beside those two H is unlike the valence band's, so a better functional would move the two differently, and the energy is less certain than usual. Zero-point motion, which is large for H, is left out.", "These further numbers aren't settled. The distortion that traps the hole costs 2.56 eV, so that its light would peak at 0.66 eV.", "With the Fermi level at the valence-band top, the formation energy is 2.40 eV at a charge of 0. By these runs that charge is never stable.", "With the Fermi level less than 0.83 eV below the conduction-band bottom its energy is below zero, so it would form until it had pushed the Fermi level back."]}, "run_times": {"this_property": ["Our DFT code, r²SCAN single point (9 atoms, 150 k-points): 7 s on 4 vCPUs (Intel Xeon).", "Our DFT code, HSE06 single point with band energies (9 atoms, 60 k-points, bands at 2 k-points): 7 s on 16 vCPUs (Intel Xeon).", "Our DFT code, r²SCAN single point with band energies (9 atoms, 189 k-points, bands at 4 k-points): 6 s on 4 vCPUs (Intel Xeon).", "Our DFT code, r²SCAN DFPT Γ-point phonons, permittivity and Born charges with their ground state (9 atoms, 150 k-points, further k-points of its own for the field's response): 10 s on 16 vCPUs (AMD EPYC).", "pydefect, finite-size charge corrections, 19 runs: 2 to 3 s each on 4 vCPUs (AMD EPYC), summing to 54 s.", "Its runs, timed or not, include those on the perfect crystal, and any on an element, but not those behind its hull of competing phases."]}}